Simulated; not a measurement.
{"formula": "KLuW2O8", "space_group": "C2/c", "property": "sound speeds, the Debye temperature, and rough estimates of the thermal conductivity", "method": {"name": "Christoffel's equation for sound, starting from the crystal as relaxed in r²SCAN", "program": "dft", "run_in": "r²SCAN", "by_quantity": ["Debye temperature, longitudinal speed of sound, transverse speed of sound: r²SCAN, from the elastic constants"], "in_general": "The elastic constants, from strained cells in the ground state's own method, give the speeds and the Debye temperature. Cahill's model gives the conductivity of a glass, and Slack's formula a rough one for the crystal, with no scattering calculated and the anharmonicity guessed from Poisson's ratio. In our test on 51 measured crystals, with r²SCAN's elastic constants, Slack's was typically off by a factor of 2.6, either way. The ground state's own program gives the stresses. Our own scripts fit the elastic constants to them, and apply the published formulas."}, "values": {"longitudinal_sound_speed_of_a_polycrystal_in_km/s": 4.49, "shear_sound_speed_of_a_polycrystal_in_km/s": 2.19, "Debye_mean_of_the_sound_speeds_in_km/s": 2.41, "highest_sound_speed_in_any_direction_in_km/s": 5.29, "lowest_sound_speed_in_any_direction_in_km/s": 1.08, "acoustic_impedance_of_a_polycrystal_in_MRayl": 34.3, "Debye_temperature_from_the_elastic_constants_in_K": 306, "least_lattice_thermal_conductivity_at_300_K_by_Cahill's_model_in_W/(m_K)": 0.82, "lattice_thermal_conductivity_at_300_K_by_Slack's_formula_in_W/(m_K)": 1.1}, "structure": {"cell": {"a": 10.631, "b": 10.242, "c": 7.49, "beta": 130.85}, "sites": [["K", "4e", 0, 0.201, 0.25], ["Lu", "4e", 0, 0.773, 0.25], ["W", "8f", 0.1978, 0.4994, 0.2353], ["O", "8f", 0.0219, 0.3903, 0.967], ["O", "8f", 0.1258, 0.0849, 0.6893], ["O", "8f", 0.1919, 0.4238, 0.4447], ["O", "8f", 0.2202, 0.1573, 0.1209]], "relaxed_in": "r²SCAN", "starting_structure": "a measured one from the Crystallography Open Database"}, "notes_on_the_results": {"notes": ["Sound, from the elastic constants by the DFT code's r²SCAN: in a polycrystal 4.49 km/s lengthwise and 2.19 in shear, from a bulk modulus of 105 GPa, a shear modulus of 36.8 GPa and a density of 7.64 g/cm³. Its acoustic impedance is 34.3 MRayl.", "The three waves' speeds in km/s are 4.23, 2.90 and 1.46 along a; 4.91, 3.04 and 1.08 along b; 4.78, 2.87 and 2.43 along c. Over all directions they range from 1.08 to 5.29.", "Debye temperature: 306 K, from a mean speed of 2.41 km/s, which is over the single crystal's directions and weights the slowest waves most.", "Cahill's model gives 0.82 W/(m K) at 300 K for the conductivity that its lattice would have as a glass, which is roughly the least that it could have.", "Slack's formula gives 1.1 W/(m K) at 300 K, for 24 atoms in the primitive cell and a Grüneisen parameter of 2.08, which is only guessed from Poisson's ratio, 0.34. No scattering of phonons was calculated."]}, "run_times": {"this_calculation": ["r²SCAN relaxation in a fixed cell for the elastic constants, 9 runs (24 atoms, 60 k-points): from 11 s (3 steps) to 73 s (6 steps) on 16 vCPUs, summing to 4.6 min."]}}